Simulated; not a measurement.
{"material": "amorphous SiO₂/largely crystalline HfO₂ with an oxide layer of Eu, at 3.6×10¹⁴ cations/cm²", "family": "thinner and thicker dipole layers between amorphous silica and largely crystalline hafnia", "design": {"dopant": "Eu", "codopant": null, "share": 50, "cations": 4}, "added_cations_1e14_per_cm2": {"Eu": 3.63}, "method": "Learned potentials made this structure. NEP89 quenched the two films, and PET-MAD relaxed them, and then, with every mass set to 25 u, melted the middle of the stack at 5000 K, held it at 3200 K for 4.5 ps, cooled it to 1400 K in 9 ps and then to 100 K, and relaxed it. r²SCAN in VASP at 420 eV (PAW, Γ point, dipole correction) then relaxed it for up to 12 steps, towards 0.12 eV/Å. Atoms tagged 0 stayed where the potentials put them, and those tagged 2 moved as one body. A threshold shift is the vacuum step of a blank, which is the same stack with a layer of HfO₂, less this stack's. The learned potential is poor for open 4f shells, so it melted Y in place of Eu, and only the DFT relaxation tells the two apart. There Eu is trivalent, with its 4f electrons held in the core, so their levels are left out of the gap. Our DFT code has no PAW file of Eu, Gd or Yb with 4f in the core, so VASP calculated these cells. The undoped ones are our DFT code's. The blank's layer has as many cations as this one. What HSE06 adds to the blank is taken from a blank with eight. No cell was tested for whether bonds still join the silica to the hafnia.", "check_against_measurements": "At this dose the method failed its check. With La, Al and Y, mean shifts from the blank were 0.165 V off, where predicting no shift gives 0.166, though the three came out in the measured order. From the stack with no layer, which wasn't the check's zero, they were 0.05 V off. The measured values were interpolated or scaled from other doses, and the other elements and quantities are unchecked at this one. No measured shift was compared for Eu.", "limits": "There is no silicon channel, gate metal or fixed charge, and the layer was put at the interface by hand. The potentials have no explicit long-range electrostatics. PET-MAD's energies favour large dipoles more than r²SCAN's do, so it probably exaggerates differences between layers. The slab's free faces can set its gap. The melt's height is fixed by an assumed volume for each oxide, which the added thickness mostly repeats.", "note": "This is one small glass. Its step scatters from glass to glass by 0.6 to 1.2 V, depending on the layer, so only the mean of many is a prediction. A state's shares are of its weight inside VASP's PAW spheres, and another division would give other shares.", "zero_of_the_shifts": "The blank only adds HfO₂ to HfO₂, which should shift nothing, yet its vacuum step lies 0.21 ± 0.05 V from that of the stack with no layer, for an unknown cause. So the zero of these shifts is unsure by about that much, and those from the blank were mostly more negative than the measured ones.", "threshold_shift_of_all_cells_V": {"mean": -0.26, "standard_error": 0.078, "cells": 127, "mean_from_the_stack_with_no_layer": -0.049}, "r2SCAN": {"vacuum_step_hafnia_less_silica_eV": 0.692, "slab_gap_eV": 3.023, "highest_filled_state_shares": {"Si": 0.0, "O": 0.94, "Hf": 0.05, "Eu": 0.0}, "lowest_empty_state_shares": {"Si": 0.2, "O": 0.36, "Hf": 0.0, "Eu": 0.44}, "threshold_shift_V": -2.25, "largest_force_left_eV_per_angstrom": 0.112, "dopants": {"Eu": {"effective_coordination_number": 5.02, "oxygen_bond_angstrom": 2.317, "share_of_its_oxygens_on_Si": 0.53, "share_of_its_oxygens_on_Hf": 0.65}}, "Si_O_Si_bridges": 42, "oxygens_on_one_Si": 12, "O_O_bonds": 0}, "structure_from_the_learned_potentials": {"cell_angstrom": [10.5, 10.5, 28.0], "elements": "Si O Si O Si O Si Si O O O Si O Si O O O Si O O O O Si O Si O O O O Si O O O O O O Si Si Si Si Si O O O O O Si O O O O O O O O O Si O O O Si Si O O O Si O Si O O Si Si O O Hf Hf O O Hf O Hf O O O O Hf Hf O Hf O Hf O O Hf O O O O O Hf O Hf O O O O Hf O O O O Hf O O Hf O O Hf Hf O O Hf O Hf Hf O Hf O O O Hf O O O Hf O O O O O O Hf Hf O O O Eu O O Eu Eu O Eu O", "tags": "0101000011111101111111011001100100101110100001111000001000010100110100101212211221211221122211122111212111112212111122111222121212212212221212221111111111", "positions_angstrom": [[3.743, 9.258, 7.302], [5.75, 3.075, 10.838], [0.996, 9.025, 6.461], [3.366, 2.338, 11.073], [5.669, 6.847, 7.469], [3.729, 0.395, 7.516], [1.188, 6.043, 6.142], [9.689, 3.949, 5.91], [9.516, 8.561, 12.213], [0.973, 5.066, 14.565], [10.352, 3.176, 16.545], [8.675, 1.144, 9.315], [1.742, 6.971, 9.927], [1.954, 5.438, 10.39], [6.398, 7.084, 8.894], [0.413, 3.356, 12.788], [8.595, 3.776, 14.727], [8.944, 4.037, 16.291], [0.582, 4.57, 9.846], [8.913, 10.271, 10.108], [5.972, 3.639, 14.182], [7.501, 1.741, 13.398], [3.985, 4.706, 6.263], [10.026, 0.517, 12.279], [6.516, 0.467, 13.287], [5.349, 4.508, 5.337], [6.988, 3.467, 7.171], [8.577, 2.435, 10.356], [5.019, 0.849, 12.7], [10.188, 5.199, 8.576], [9.614, 4.097, 7.537], [3.42, 2.698, 13.868], [8.946, 6.193, 8.86], [3.477, 3.138, 6.501], [1.785, 5.406, 11.999], [4.702, 2.614, 8.583], [7.436, 3.324, 13.709], [8.652, 7.147, 12.586], [4.316, 3.233, 10.053], [4.295, 1.884, 7.198], [7.328, 3.507, 10.815], [2.595, 9.152, 6.153], [4.532, 5.652, 7.513], [8.241, 4.316, 5.205], [0.747, 9.041, 8.072], [3.344, 4.6, 9.972], [0.552, 4.987, 13.013], [7.794, 6.933, 11.194], [9.801, 5.986, 12.683], [8.18, 1.117, 6.166], [0.695, 7.567, 5.794], [9.844, 1.242, 8.176], [0.072, 10.287, 5.973], [0.232, 5.026, 5.324], [1.468, 9.484, 10.655], [2.716, 5.594, 5.738], [6.854, 4.629, 6.019], [5.634, 1.477, 6.386], [7.288, 1.22, 8.577], [7.338, 10.089, 12.159], [9.772, 1.103, 6.524], [8.882, 10.011, 11.719], [5.046, 8.304, 6.966], [3.22, 8.6, 8.696], [7.231, 4.738, 9.804], [7.573, 6.309, 9.721], [6.85, 6.189, 6.529], [1.732, 8.559, 9.376], [0.929, 5.877, 7.753], [10.278, 2.436, 5.726], [3.648, 1.699, 12.63], [7.044, 1.832, 7.081], [6.433, 10.189, 14.657], [3.03, 3.087, 20.782], [4.464, 3.893, 15.425], [1.781, 6.579, 22.369], [5.884, 4.834, 22.793], [7.793, 7.447, 13.894], [2.042, 10.307, 18.92], [0.634, 4.83, 22.795], [1.782, 3.081, 22.369], [4.004, 1.13, 19.095], [8.279, 3.081, 20.783], [7.22, 10.256, 17.47], [2.739, 9.903, 17.137], [9.693, 8.329, 21.265], [7.031, 3.082, 22.369], [1.64, 4.481, 18.703], [3.207, 3.015, 18.437], [0.637, 8.33, 22.789], [4.444, 8.333, 21.264], [5.558, 10.083, 20.979], [5.678, 5.067, 16.635], [5.381, 6.98, 17.66], [1.675, 8.398, 19.36], [0.636, 1.332, 22.792], [8.278, 6.584, 20.782], [7.989, 3.28, 17.373], [0.928, 7.18, 17.061], [7.404, 8.627, 15.565], [3.077, 4.835, 22.741], [8.584, 6.47, 18.477], [0.307, 6.578, 20.979], [7.781, 4.012, 12.263], [9.423, 1.466, 19.199], [5.345, 8.391, 16.257], [8.798, 10.14, 18.591], [7.396, 7.518, 17.235], [0.309, 3.082, 20.978], [3.028, 10.081, 20.781], [3.352, 6.491, 17.343], [9.694, 4.83, 21.266], [4.448, 4.501, 19.126], [9.083, 5.564, 16.689], [10.498, 3.13, 18.59], [9.3, 8.265, 19.153], [8.328, 1.335, 22.74], [1.78, 10.08, 22.366], [0.771, 9.246, 16.217], [1.689, 8.09, 14.581], [4.809, 8.395, 18.99], [9.694, 1.332, 21.265], [5.886, 1.332, 22.794], [7.03, 6.582, 22.368], [6.239, 3.908, 18.139], [3.078, 8.332, 22.739], [1.964, 6.58, 18.764], [3.078, 1.333, 22.734], [0.202, 10.197, 17.88], [8.325, 4.833, 22.737], [4.444, 4.833, 21.266], [9.638, 4.859, 19.207], [8.329, 8.332, 22.741], [8.278, 10.083, 20.783], [2.157, 6.415, 15.545], [5.557, 3.082, 20.98], [3.028, 6.582, 20.782], [5.886, 8.334, 22.792], [9.327, 9.078, 15.817], [0.305, 10.081, 20.979], [2.689, 3.293, 16.408], [4.446, 1.332, 21.263], [7.032, 10.082, 22.37], [5.557, 6.584, 20.978], [1.532, 1.837, 18.73], [2.242, 0.871, 12.58], [1.154, 9.503, 12.963], [3.725, 5.567, 14.776], [6.778, 5.72, 18.83], [1.318, 2.462, 14.951], [5.013, 10.204, 17.541], [0.992, 0.26, 14.886], [0.814, 1.942, 11.283], [4.989, 2.62, 17.183]]}, "structure_after_r2SCAN": {"cell_angstrom": [10.5, 10.5, 28.0], "elements": "Si O Si O Si O Si Si O O O Si O Si O O O Si O O O O Si O Si O O O O Si O O O O O O Si Si Si Si Si O O O O O Si O O O O O O O O O Si O O O Si Si O O O Si O Si O O Si Si O O Hf Hf O O Hf O Hf O O O O Hf Hf O Hf O Hf O O Hf O O O O O Hf O Hf O O O O Hf O O O O Hf O O Hf O O Hf Hf O O Hf O Hf Hf O Hf O O O Hf O O O Hf O O O O O O Hf Hf O O O Eu O O Eu Eu O Eu O", "tags": "0101000011111101111111011001100100101110100001111000001000010100110100101212211221211221122211122111212111112212111122111222121212212212221212221111111111", "positions_angstrom": [[3.743, 9.258, 7.302], [5.708, 3.068, 10.847], [0.996, 9.025, 6.461], [3.37, 2.163, 11.007], [5.669, 6.847, 7.469], [3.729, 0.395, 7.516], [1.188, 6.043, 6.142], [9.689, 3.949, 5.91], [9.559, 8.334, 12.078], [0.912, 4.723, 14.476], [10.308, 2.846, 16.509], [8.671, 1.16, 9.332], [1.772, 6.963, 9.952], [1.934, 5.398, 10.406], [6.398, 7.084, 8.894], [0.462, 3.138, 12.53], [8.703, 3.389, 14.6], [8.906, 3.689, 16.195], [0.567, 4.591, 9.821], [9.028, 10.324, 10.141], [6.042, 3.306, 14.226], [7.519, 1.555, 13.085], [3.985, 4.706, 6.263], [10.049, 0.277, 12.402], [6.549, 0.258, 13.15], [5.349, 4.508, 5.337], [6.988, 3.467, 7.171], [8.534, 2.448, 10.331], [5.064, 0.625, 12.537], [10.188, 5.199, 8.576], [9.614, 4.097, 7.537], [3.464, 2.442, 13.791], [8.946, 6.193, 8.86], [3.477, 3.138, 6.501], [1.766, 5.352, 12.003], [4.702, 2.614, 8.583], [7.469, 3.082, 13.621], [8.666, 6.958, 12.541], [4.281, 3.176, 10.073], [4.295, 1.884, 7.198], [7.288, 3.492, 10.803], [2.595, 9.152, 6.153], [4.532, 5.652, 7.513], [8.241, 4.316, 5.205], [0.747, 9.041, 8.072], [3.303, 4.526, 9.978], [0.525, 4.735, 12.911], [7.744, 6.804, 11.187], [9.78, 5.763, 12.607], [8.18, 1.117, 6.166], [0.695, 7.567, 5.794], [9.844, 1.242, 8.176], [0.072, 10.287, 5.973], [0.232, 5.026, 5.324], [1.426, 9.528, 10.57], [2.716, 5.594, 5.738], [6.854, 4.629, 6.019], [5.634, 1.477, 6.386], [7.288, 1.22, 8.577], [7.364, 9.812, 12.069], [9.772, 1.103, 6.524], [8.932, 9.828, 11.723], [5.046, 8.304, 6.966], [3.22, 8.6, 8.696], [7.195, 4.686, 9.74], [7.554, 6.254, 9.704], [6.85, 6.189, 6.529], [1.727, 8.53, 9.366], [0.929, 5.877, 7.753], [10.278, 2.436, 5.726], [3.689, 1.467, 12.545], [7.044, 1.832, 7.081], [6.484, 10.057, 14.565], [3.008, 2.783, 20.628], [4.446, 3.634, 15.332], [1.76, 6.275, 22.215], [5.863, 4.53, 22.639], [7.819, 7.289, 13.835], [2.036, 10.014, 18.806], [0.613, 4.526, 22.641], [1.76, 2.777, 22.215], [3.974, 0.849, 18.983], [8.258, 2.777, 20.629], [7.299, 9.917, 17.274], [2.723, 9.59, 17.032], [9.672, 8.025, 21.111], [7.01, 2.778, 22.215], [1.624, 4.18, 18.616], [3.186, 2.733, 18.334], [0.615, 8.026, 22.635], [4.422, 8.029, 21.11], [5.537, 9.779, 20.825], [5.597, 4.8, 16.547], [5.386, 6.727, 17.493], [1.666, 8.102, 19.219], [0.615, 1.028, 22.638], [8.257, 6.28, 20.628], [7.847, 2.94, 17.164], [0.876, 6.813, 16.994], [7.423, 8.452, 15.514], [3.056, 4.531, 22.587], [8.568, 6.165, 18.333], [0.286, 6.274, 20.825], [7.712, 3.971, 12.264], [9.419, 1.162, 19.057], [5.362, 8.138, 16.092], [8.82, 9.832, 18.477], [7.401, 7.222, 17.08], [0.288, 2.778, 20.824], [3.006, 9.777, 20.627], [3.338, 6.213, 17.247], [9.672, 4.526, 21.112], [4.413, 4.215, 19.002], [9.015, 5.227, 16.554], [10.514, 2.828, 18.531], [9.28, 7.956, 19.009], [8.307, 1.031, 22.586], [1.759, 9.776, 22.212], [0.79, 8.861, 16.188], [1.721, 7.704, 14.589], [4.814, 8.108, 18.835], [9.673, 1.028, 21.111], [5.864, 1.028, 22.64], [7.008, 6.278, 22.214], [6.193, 3.641, 18.032], [3.057, 8.028, 22.585], [1.962, 6.279, 18.683], [3.056, 1.029, 22.58], [0.208, 9.868, 17.793], [8.304, 4.529, 22.583], [4.422, 4.529, 21.112], [9.603, 4.555, 19.058], [8.308, 8.028, 22.587], [8.256, 9.779, 20.629], [2.124, 6.01, 15.509], [5.536, 2.778, 20.826], [3.007, 6.278, 20.628], [5.865, 8.03, 22.638], [9.382, 8.776, 15.68], [0.284, 9.777, 20.825], [2.648, 3.13, 16.296], [4.424, 1.028, 21.109], [7.01, 9.778, 22.216], [5.536, 6.28, 20.824], [1.531, 1.531, 18.554], [2.326, 0.584, 12.527], [1.222, 9.178, 13.01], [3.694, 5.28, 14.64], [6.762, 5.43, 18.675], [1.253, 2.188, 14.845], [5.008, 10.002, 17.358], [1.058, -0.104, 14.848], [0.867, 1.492, 11.124], [4.931, 2.331, 17.085]]}, "run_times": ["melt and quench of 2 cells with the learned potential PET-MAD, 64 runs (154 atoms): 1,886 to 5,614 s each on 4 vCPUs (AMD EPYC, Intel Xeon).", "r²SCAN relaxation in VASP, 127 runs (154 atoms): 874 to 3,984 s each on 16 vCPUs (AMD EPYC, Intel Xeon).", "HSE06 single point in VASP, 4 runs (154 atoms): 1,485 to 1,872 s each on 16 vCPUs (AMD EPYC, Intel Xeon)."]}